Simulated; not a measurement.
{"formula": "C13H19NO4", "space_group": "P2_1", "property": "effective masses", "method": {"name": "r²SCAN+rVV10 without spin–orbit coupling or phonons, as the bare bands' conductivity masses, averaged over each edge's carriers at 300 K", "program": "The DFT code and BoltzTraP2 26.3.1"}, "notes": ["A carrier's mass is the harmonic mean over directions.", "The distance to the next band is the least at one k-point, among the states within 0.1 eV of the edge.", "A density-of-states mass gives the effective density of states at 300 K, and can lie under the conductivity mass where a band isn't parabolic.", "Values are capped at 50 mₑ. A heavier mass is only rough, and the interpolation's noise can make it far too light.", "Coordinates of k are in the reciprocal axes of the conventional cell.", "The remaining notes are on the crystal's structure and ground state.", "In a crystal of molecules, the gap in r²SCAN+rVV10 was typically 35 to 45% narrower than by G₀W₀ in our tests."], "structure": {"cell": {"a": 9.46, "b": 6.056, "c": 10.247, "beta": 92.68}, "sites": [["C", "2a", 0.0573, 0, 0.3198], ["C", "2a", 0.0953, 0.2937, 0.1497], ["C", "2a", 0.1178, 0.0527, 0.1881], ["C", "2a", 0.1827, 0.0326, 0.4206], ["C", "2a", 0.2609, 0.6078, 0.8524], ["C", "2a", 0.2805, 0.7142, 0.9722], ["C", "2a", 0.2959, 0.7133, 0.7374], ["C", "2a", 0.317, 0.0268, 0.3412], ["C", "2a", 0.3344, 0.9287, 0.9788], ["C", "2a", 0.3495, 0.9272, 0.7435], ["C", "2a", 0.3609, 0.045, 0.1077], ["C", "2a", 0.3685, 0.0332, 0.8633], ["C", "2a", 0.4245, 0.8544, 0.3887], ["H", "2a", 0.0185, 0.8254, 0.8611], ["H", "2a", 0.0288, 0.6123, 0.6574], ["H", "2a", 0.0565, 0.2567, 0.6106], ["H", "2a", 0.0639, 0.953, 0.1114], ["H", "2a", 0.0986, 0.5659, 0.2604], ["H", "2a", 0.1405, 0.3248, 0.0547], ["H", "2a", 0.1795, 0.3518, 0.4272], ["H", "2a", 0.1821, 0.9002, 0.4928], ["H", "2a", 0.2171, 0.4422, 0.8475], ["H", "2a", 0.2535, 0.634, 0.0624], ["H", "2a", 0.283, 0.6291, 0.644], ["H", "2a", 0.3213, 0.6031, 0.312], ["H", "2a", 0.3684, 0.19, 0.3493], ["H", "2a", 0.3614, 0.2253, 0.0917], ["H", "2a", 0.3766, 0.0128, 0.6554], ["H", "2a", 0.4108, 0.1997, 0.868], ["H", "2a", 0.468, 0.8981, 0.4858], ["H", "2a", 0.4685, 0.0065, 0.1445], ["H", "2a", 0.5143, 0.8539, 0.3244], ["O", "2a", 0.006, 0.7788, 0.3159], ["O", "2a", 0.1593, 0.436, 0.2464], ["O", "2a", 0.1735, 0.2344, 0.4918], ["O", "2a", 0.3646, 0.6406, 0.3969], ["N", "2a", 0.2653, 0.9791, 0.2068]], "relaxed_in": "r²SCAN+rVV10", "starting_structure": "a measured one from the Crystallography Open Database"}, "values": {"electron_mass_mₑ": 10, "electron_masses_by_direction_mₑ": {"along b": 4.1, "at 15° from the normal to the bc plane": 38, "at 15° from c": "over 50"}, "electron_density_of_states_mass_mₑ": 11, "effective_density_of_conduction_states_at_300_K_per_cm3": 9.7e+20, "conduction_bottom_at": "near k = (0.44, 0.4, 0)", "distance_to_the_next_conduction_band_eV": 0.0, "hole_mass_mₑ": "over 50", "hole_masses_by_direction_mₑ": {"along b": 26, "at 3° from [101]": "over 50", "at 2° from [10−1]": "over 50"}, "hole_density_of_states_mass_mₑ": 24, "effective_density_of_valence_states_at_300_K_per_cm3": 2.9e+21, "valence_top_at": "near k = (0.03, 0.31, −0.04)", "distance_to_the_next_valence_band_eV": 0.0}, "ground_state": {"method": "r²SCAN+rVV10", "program": "dft", "energy_above_hull_meV_per_atom": 179, "magnetic_order": "none"}, "notes_on_the_results": {"notes": ["Electrons, whose edge lies at a point near k = (0.44, 0.4, 0): 4.06 mₑ along b, 38.4 at 15° from the normal to the bc plane and 68 at 15° from c, with a harmonic mean of 10.4. Their density-of-states mass, with all bands and valleys, is 11.5 mₑ. At the edge's own wavevector, the next band lies 0.09 eV higher. Among the states within 0.1 eV of the edge, that vertical distance falls to zero.", "The valence band comes within 0.02 eV of its top at a point near k = (0.44, 0.4, 0) too.", "Holes, whose edge lies at a point near k = (0.03, 0.31, −0.04): 25.8 mₑ along b, 58 at 3° from [101] and 860 at 2° from [10−1], with a harmonic mean of 53. Their band comes within 0.02 eV of that edge at a point near k = (0.44, 0.4, 0), where the gap counts as direct. Their density-of-states mass, with all bands and valleys, is 23.7 mₑ. At the edge's own wavevector, the next band lies 0.06 eV lower. Among the states within 0.1 eV of the edge, that vertical distance falls to zero.", "The remaining notes are on the crystal's structure and ground state.", "Its volume ends 5% smaller than in the measured structure from which it began. The calculation leaves out thermal and zero-point expansion."], "on_the_method": {"known_error": "We have no test on crystals of molecules or on bands as narrow as its electrons' and holes', whose masses depend strongly on the functional, and whose real carriers often hop as small polarons."}}, "run_times": {"this_property": ["r²SCAN+rVV10 single point with band energies, 7 runs (74 atoms, 18 k-points): from 15 s (bands at 2 k-points) to 4.2 min (bands at 320 k-points) on 16 vCPUs, summing to 13 min.", "BoltzTraP2, band interpolation and Boltzmann transport (74 atoms, 6 bands, 624 irreducible k-points): 15 s on 4 vCPUs (AMD EPYC).", "Together these used 3.5 vCPU-hours."]}}